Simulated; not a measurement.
{"formula": "Mn2PS6", "space_group": "P-31m", "property": "relaxed structure and formation energy", "method": {"name": "r²SCAN+rVV10", "program": "dft", "known_error": "On layered crystals in our tests, it missed measured formation enthalpies by 0.08 eV per atom and volumes by 1.9% on average. Its competing phases and elements may have used one too. Put on one zero, their energies agreed within 0.13 meV per atom in nine of ten, but about one magnetic run in fifty ended in another state."}, "notes": ["A learned potential took the relaxation's first steps, and DFT finished it. No distortion of lower symmetry was looked for, except any that an order of spins or orbitals brings, so the crystal may be unstable against one.", "The hull is built from a list of measured and predicted phases of these elements, in the same method. Most of those were relaxed by a learned potential and then loosely by DFT, which in a few left the potential's cell as it was.", "In our tests the cohesive energies of 22 transition metals missed by 0.4 eV per atom on average, and a compound carries its elements' errors in proportion.", "Our list of phases has no other structure of this formula, so none was compared.", "Its gap is called direct or indirect in the zone of the magnetic cell, which is twice as large as the crystal's primitive cell and folds its bands.", "Without a U, the gap in r²SCAN+rVV10 of a compound with moments on an open d shell can be several times too narrow.", "r²SCAN+rVV10 can choose the wrong magnetic order, or give one to a crystal that really has none."], "values": {"formation_energy_eV_per_atom": -0.606, "energy_above_hull_meV_per_atom": 34, "cohesive_energy_eV_per_atom": 3.82, "band_gap_eV": 0.33, "gap_is_direct": false, "least_direct_gap_eV": 0.46, "density_g_per_cm3": 3.42, "volume_Å3_per_atom": 18.0, "magnetic_order": "antiferromagnetic", "kind_of_order_is_decided_in_this_method": true, "net_moment_μB_per_formula_unit": 0.0, "dimensions_of_bonding": 2, "is_polar": false, "nearest_neighbours_Å": {"P–S": 2.27, "Mn–S": 2.32}, "neighbours": {"Mn": "6 S at 2.32 Å [MnS₆ octahedron, angles 86 to 93°]", "P": "6 S at 2.27 Å", "S": "1 P at 2.27 Å and 2 Mn at 2.32 Å"}, "shortest_distances_of_other_pairs_Å": {"Mn–Mn": 3.32}, "lowest_mixture_of_other_formulas": [{"formula": "MnPS3", "space_group": "C2/m", "share_of_atoms": 0.556, "formation_energy_eV_per_atom": -0.671, "structure_is_from": "the Materials Project"}, {"formula": "MnS2", "space_group": "P-3m1", "share_of_atoms": 0.333, "formation_energy_eV_per_atom": -0.8, "structure_is_by_analogy": true}, {"formula": "S", "share_of_atoms": 0.111}], "energy_above_that_mixture_meV_per_atom": 34}, "structure": {"cell": {"a": 5.755, "c": 5.648}, "sites": [["Mn", "2c", "1/3", "2/3", 0], ["P", "1a", 0, 0, 0], ["S", "6k", 0.3266, 0, 0.2267]], "relaxed_in": "r²SCAN+rVV10", "before_relaxation": {"source": "a calculated one from the Alexandria database", "space_group": "P-31m", "cell": {"a": 5.771, "c": 6.354}, "sites": [["Mn", "2c", "1/3", "2/3", 0], ["P", "1a", 0, 0, 0], ["S", "6k", 0.3254, 0, 0.2011]]}}, "notes_on_the_results": {"notes": ["Through its 6 S, Mn shares edges with 3 Mn and 3 P. Through its 6 S, P shares edges with 6 Mn.", "The strongest bonds, judged by their lengths, form layers, and the shortest contact between those is S–S at 3.61 Å.", "The formation energy is relative to antiferromagnetic δ-Mn (lower in r²SCAN+rVV10 than its usual form), black P (measured enthalpies usually start from red P or else from white P, which lies higher) and orthorhombic S₈."]}, "run_times": {"relaxation_and_ground_state": ["The learned potential PET-OMat, first guess at the structure, which DFT may not use (9 atoms): 14 s on 4 vCPUs (AMD EPYC).", "r²SCAN+rVV10 single point, 2 runs (9 atoms): 8 s (7×7×7 k-mesh, light settings) and 9 s (4×4×4 k-mesh, spin-polarised) on 4 vCPUs (AMD EPYC).", "r²SCAN+rVV10 single point, 27 runs (spin-polarised): from 4 s (9 atoms, 300 k-points, light settings) to 24 s (36 atoms, 96 k-points, light settings) on 16 vCPUs, summing to 3.7 min.", "r²SCAN+rVV10 relaxation, 5 runs (spin-polarised): from 9 s (9 atoms, 9×9×9 k-mesh, 2 steps) to 25 s (9 atoms, 5×5×5 k-mesh, 2 steps) on 16 vCPUs, summing to 76 s.", "r²SCAN+rVV10 single point with band energies, 3 runs (18 atoms, 324 k-points, spin-polarised): from 14 s (bands at 21 k-points) to 18 s (bands at 74 k-points) on 16 vCPUs (AMD EPYC), summing to 50 s.", "Together these used 95 vCPU-minutes."]}}